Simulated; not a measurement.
{"property": "capture of carriers at a defect's level", "host": "rutile SnO₂", "formula": "SnO2", "space_group": "P4_2/mnm", "defect": "an interstitial O", "symbol": "O_i", "level": "(+1/0)", "series": ["Capture at the levels of O_i in rutile SnO₂", "Capture at the (+1/0) level of O_i in rutile SnO₂, alone and with a neighbouring defect", "Capture at the (+1/0) level of interstitials in rutile SnO₂", "Capture at the (+1/0) level of interstitial O, in several hosts"], "method": "Every value is calculated by DFT, and not measured, in our plane-wave PAW DFT code. Each is under its method's name: the screened hybrid HSE06; DD-r²SCAN, which is r²SCAN with a share of 1/ε∞ = 0.243 of unscreened exact exchange; the middle-range hybrid HISS; or plain r²SCAN, whose gap is too narrow. The cell has 120 sites, on r²SCAN's lattice, with one mean-value k-point and smooth cutoffs centred on 510 eV (HSE06 and HISS) and 540 eV (DD-r²SCAN and r²SCAN). Each charge's start came from a search of many sites, shapes and spins in r²SCAN and HSE06. HSE06 relaxed those starts. To find two states that a downhill path joins, one charge's structure is then given the other charge and relaxed. Each method relaxed both states at those spins, and followed each along the line through the minima, with closed shells kept unpolarised. Lower electronic states were searched for at both minima's structures, and not at the other points. The points take a looser SCF tolerance than the default, which moved a test's energy by under 0.2 meV. Where the carrier leaves its orbital on the defect, the difference of the two curves is extended as a straight line. Levels have Kumagai and Oba's correction (Phys. Rev. B 89, 195205), and count from that method's own band edges. The ions beyond the cell are added, as a second vibration that a point charge displaces, to the relaxation energies, Huang–Rhys factors, light, barriers and cross-sections. Cross-sections follow Alkauskas, Yan and Van de Walle (Phys. Rev. B 90, 075202), on each method's anharmonic curves. All take HSE06's electron–phonon coupling with the bands within 26 meV of the edge, uncorrected for the cell's charge, and a point charge's Sommerfeld factor at HSE06's harmonic mean mass. That analysis is by our own code. There is no spin–orbit coupling, dispersion term, vibrational entropy or narrowing of the gap by vibrations.", "lab_check": {"result": "This kind missed most of the marks that were set before it was compared with measurements. Only its levels passed. The figures are HSE06's, mostly for Si, Ge and GaN, and no gate oxide or silicon nitride was checked.", "levels": "Passed in HSE06 and DD-r²SCAN, and missed in the other two. 55 of 57 were found, and missed by 0.13 eV on average (10% of the gap), and by up to 0.67. DD-r²SCAN's missed by 0.13, HISS's by 0.18 and r²SCAN's by 0.28. Differences within a host missed by 0.14 eV, which is 90% of their mean size, though those over 0.2 eV had the right sign in 93% of pairs. The only three in oxides (Ga₂O₃ and ZnO) were all about 0.4 eV too shallow (34 to 71% of their depth). HSE06's gaps of GaN and AlN are 8% too narrow, and the other hybrids' 5 to 16% too wide. Oxides' gaps may be further off.", "relaxation_energies": "Missed. 20 were too large by 0.17 eV on average (53% of the measured mean), as an offset and not a factor, and the other hybrids' were larger still. In GaN about 0.07 eV of that comes from how the measured ones are defined. Changes within a host were good to 28%, and those over 0.1 eV had the right sign in 96% of pairs. Ten phonon energies were 37% too low, largely as they leave out the ions beyond the cell.", "light": "Missed. All 16 energies were too low, by 0.45 eV on average (17%; DD-r²SCAN's missed by 12% and HISS's by 11%) and by up to 1.3 in ZnO, though changes over 0.2 eV within a host all had the right sign. Ten widths in GaN were within 11% on average, but their order was unreliable.", "cross_sections": "Missed badly. 30 of 44 got a value. The 16 that release under three times their relaxation energy were off by a median factor of 10, and by up to 10⁵. The other 14 were off by a median factor of about 6,000, and by up to 10¹⁰ or more, nearly all too low, as were all 7 at attractive centres.", "barriers": "Missed. The cross-sections' own had a value for only 11, which missed by 0.02 eV on average, or as much as their size. Of the 16 classical barriers on the curves, 8 were under 0.1 eV, and the rest were 0.12 to 2.3 eV. So a high barrier or a small cross-section here doesn't show that the real capture is slow."}, "known_error": "A random sample, of 69 levels of 25 defects, was repeated in HSE06 in a cell about twice as large, at one k-point. In gaps over 2 eV the levels moved by 0.3% of the gap on average, the relaxation energies by 1.5% of their mean and the barriers by 5% of theirs. In narrower gaps those were 1.3%, 7% and 27%, the last mostly in a few cases. Cross-sections typically moved under twofold, but at worst by over 10⁵ (in Ge). By the later, fuller set of those repeats, about one in nine distances between the minima, and one in seven Huang–Rhys factors, moved by 10% or more. Searching 26 crossings in all coordinates changed their barriers by about 20% of their mean, and lowered 5 by over 0.1 eV. In a small cell, VASP's HSE06 repeated 172 sums of the two relaxation energies to 0.3% of their mean in the wider gaps, and to 0.5% in the narrower. In one more it ended in another electronic state, and was 55% higher. A barrier that rests on an extended curve is rough. Searching 47 defects again, with three times the random moves, found a state that was over 0.1 eV lower at 5 of their 154 stable charges (3%), all in oxides.", "definitions": "Q is the mass-weighted distance along the straight line from the higher charge's minimum (x = 0) to the lower's (x = 1). A charge's relaxation energy is its energy at the other's structure above its own minimum. Its phonon energy is from the cell's curvature along Q about that minimum, and its Huang–Rhys factor counts the phonons in its relaxation. A barrier on the curves is the least classical energy at which the two states meet, with the carrier at its band's edge. Tunnelling or a crossing off the line can make a real activation energy far lower, and a repulsive centre's field adds to it. Marcus's is (released − λ)²/4λ, for the mean relaxation energy λ, where the two are within twofold. A capture is inverted if it releases more than the final charge's relaxation energy. Light's energies are vertical ones, between the level and that band's edge. They're given where they lie in the gap and both charges keep the carrier on the defect, and don't show that it glows. A width is at half height, for a Gaussian. It takes one vibration along the line for all those in the cell, and so is narrower than they would give wherever soft and stiff ones both take part. A cross-section is for direct capture by many phonons alone, into one final structure, and is the coefficient over √(3kT/m), with the density-of-states mass. It leaves out capture through excited or hydrogen-like states, other vibrations, Auger capture and light, so a real one can be far larger. The carrier is taken to be in its band, though many oxides trap holes by themselves. A host's atom between the sites, with an empty site beside it, has sometimes just swung aside by about 1 Å, with its bonds whole. A small v is a vacancy.", "notes_with_values_in_HSE06_unless_they_name_another_method": ["Some of these results are doubtful; see the notes after them."], "band_gap_eV": {"HSE06": 2.86, "DD-r²SCAN": 3.99, "HISS": 4.05, "r²SCAN": 1.78}, "level_above_valence_band_eV": {"HSE06": 0.92, "DD-r²SCAN": 1.46, "HISS": 1.54, "r²SCAN": -0.01}, "distance_between_the_minima_u½Å": {"HSE06": 4.19, "DD-r²SCAN": 4.17, "HISS": 4.21, "r²SCAN": 3.98}, "longest_move_of_an_atom_Å": {"HSE06": 0.28, "DD-r²SCAN": 0.28, "HISS": 0.29, "r²SCAN": 0.28}, "part_of_each_relaxation_energy_from_ions_beyond_the_cell_eV": 0.28, "states": [{"charge": 1, "net_spin_μB": 1, "structure_in_HSE06": "One O lies 0.69 Å from a 3-fold site of O, with 1 O at 1.29 Å and 2 Sn at 2.10 to 2.33 Å. Of the host's other atoms, these have drawn apart: Sn–O from 2.07 to 2.90 Å.", "relaxation_is_a_rough_one_from_an_extended_curve_in": "r²SCAN", "relaxation_energy_eV": {"HSE06": 1.32, "DD-r²SCAN": 1.48, "HISS": 1.64, "r²SCAN": 1.19}, "phonon_energy_meV": {"HSE06": 22, "DD-r²SCAN": 23, "HISS": 23, "r²SCAN": 20}, "Huang_Rhys_factor": {"HSE06": 50.0, "DD-r²SCAN": 56.0, "HISS": 63.0, "r²SCAN": 49.0}}, {"charge": 0, "net_spin_μB": 0, "structure_in_HSE06": "One O lies 0.74 Å from a 3-fold site of O, with 1 O at 1.45 Å and 2 Sn at 2.03 to 2.20 Å. Of the host's other atoms, these have drawn apart: Sn–O from 2.07 to 2.71 Å.", "relaxation_energy_eV": {"HSE06": 1.71, "DD-r²SCAN": 1.79, "HISS": 1.86, "r²SCAN": 1.47}, "phonon_energy_meV": {"HSE06": 28, "DD-r²SCAN": 30, "HISS": 31, "r²SCAN": 27}, "Huang_Rhys_factor": {"HSE06": 54.0, "DD-r²SCAN": 55.0, "HISS": 55.0, "r²SCAN": 48.0}}], "electron_capture": {"reaction": "O_i(+1) + e⁻ → O_i(0)", "centre": "attractive", "energy_released_eV": {"HSE06": 1.94, "DD-r²SCAN": 2.53, "HISS": 2.51, "r²SCAN": 1.79}, "barrier_on_the_curves_eV": {"HSE06": 0.01, "DD-r²SCAN": 0.09, "HISS": 0.07, "r²SCAN": 0.02}, "Marcus's_barrier_eV": {"HSE06": 0.03, "DD-r²SCAN": 0.12, "HISS": 0.08, "r²SCAN": 0.04}, "emitted_light_eV": {"HSE06": 0.23, "DD-r²SCAN": 0.74, "HISS": 0.65, "r²SCAN": 0.31}, "its_width_at_0_K_eV": {"DD-r²SCAN": 0.56}, "no_cross_section": "No usable electron–phonon coupling was obtained."}, "hole_capture": {"reaction": "O_i(0) + h⁺ → O_i(+1)", "centre": "neutral", "energy_released_eV": {"HSE06": 0.92, "DD-r²SCAN": 1.46, "HISS": 1.54, "r²SCAN": -0.01}, "barrier_rests_on_an_extended_curve_in": "HSE06, DD-r²SCAN and r²SCAN", "barrier_on_the_curves_eV": {"HSE06": 0.06, "DD-r²SCAN": 0.0, "HISS": 0.0}, "Marcus's_barrier_eV": {"HSE06": 0.06, "DD-r²SCAN": 0.0, "HISS": 0.01, "r²SCAN": 0.34}, "absorbed_light_that_frees_the_carrier_eV": {"HSE06": 2.63, "DD-r²SCAN": 3.25, "HISS": 3.4, "r²SCAN": 1.47}, "doubts_on_the_cross_section": "The coupling along the line is very weak, as it is where symmetry forbids it, so other vibrations, or a band just past the edge, may carry the capture.", "direct_multiphonon_cross_section_at_300_K_cm²": {"HSE06": 1.1e-19, "DD-r²SCAN": 8.2e-19, "HISS": 8.5e-19, "r²SCAN": 2e-24}, "its_range_among_the_hybrids_in_decades": 0.9, "in_HSE06": {"coupling_eV_per_u½Å": 0.0002, "coupling_taken_at": "O_i(+1)", "Sommerfeld_factor_at_300_K": 1.0, "coefficient_at_300_K_cm³_per_s": 1.1e-12, "cross_section_cm²": {"150 K": 8.2e-20, "450 K": 1.3e-19}, "its_activation_energy_near_300_K_eV": 0.01}}, "agreement_between_methods": {"the_level_lies": {"in the gap's lower half": "HSE06, DD-r²SCAN and HISS", "outside the gap": "r²SCAN"}, "the_lower_barrier_on_the_curves_is": {"neither, within 0.05 eV or both too high": "HSE06", "the hole's": "DD-r²SCAN and HISS", "the electron's": "r²SCAN"}, "the_electron's_capture_is": {"inverted": "HSE06, DD-r²SCAN, HISS and r²SCAN"}, "the_hole's_capture_is": {"not inverted": "HSE06, DD-r²SCAN, HISS and r²SCAN"}, "range_of_λ_among_the_hybrids_as_percent_of_its_mean": 14}, "atoms_in_HSE06": {"orbital_that_takes_the_carrier": "By Löwdin's projections at x = 0.5 and one k-point, which can make like atoms differ, it has 43% on O1 (mostly p) and 42% on O2 (mostly p), and 1% on the half of the atoms that is furthest from the defect.", "bonds_and_near_distances_that_change_most_Å_from_+1_to_0": ["O2–O1 1.294 → 1.452", "Sn2–O1 2.331 → 2.203", "Sn2–O2 2.290 → 2.189", "Sn3–O2 2.110 → 2.030", "Sn2–O8 1.939 → 2.012", "Sn1–O1 2.097 → 2.027"], "columns": "atom | place at x = 0, in Å from the defect's middle | move to x = 1, in Å | moments at x = 0 and 1, in μB | Bader charges likewise", "nearest_atoms": ["O1 | 0.00 0.00 0.00 | 0.19 -0.13 0.12 | 0.45 0.00 | -0.39 -0.72", "O2 | -0.46 0.43 1.13 | -0.14 0.23 -0.09 | 0.44 0.00 | -0.40 -0.72", "Sn1 | 0.98 1.44 -1.17 | -0.10 -0.12 0.05 | 0.01 0.00 | 2.63 2.64", "Sn2 | -1.82 -1.34 0.58 | 0.14 0.14 0.00 | 0.01 0.00 | 2.64 2.67", "O3 | -0.80 -2.18 -1.02 | 0.00 -0.01 -0.03 | 0.00 0.00 | -1.29 -1.30", "O4 | 2.33 -0.11 -1.05 | 0.04 -0.01 -0.03 | 0.01 0.00 | -1.31 -1.31", "O5 | -0.09 0.35 -2.61 | -0.03 -0.02 -0.04 | 0.01 0.00 | -1.31 -1.32", "Sn3 | 0.94 1.45 2.32 | -0.10 -0.09 -0.04 | 0.01 0.00 | 2.63 2.64", "O6 | -2.65 -0.33 2.19 | -0.01 0.00 0.03 | 0.00 0.00 | -1.30 -1.30", "O7 | -0.62 2.77 2.21 | 0.01 0.07 0.04 | 0.01 0.00 | -1.31 -1.31", "O8 | -3.21 -2.69 0.58 | 0.10 0.07 0.00 | 0.00 0.00 | -1.32 -1.32"]}, "curves_in_HSE06": {"columns": "x | Q in u½Å | the cell's energy in eV above its own minimum, of O_i(+1) | of O_i(0). Brackets mark a point that the curve leaves out, as one charge's electrons are changing their state there or before it, and a dash one that wasn't obtained.", "points": ["-1.46 | -6.14 | 2.627 | –", "-1.13 | -4.75 | 1.450 | (4.481)", "-0.78 | -3.25 | 0.625 | 3.398", "-0.36 | -1.50 | 0.128 | 2.323", "0.00 | 0.00 | 0.000 | 1.428", "0.25 | 1.05 | 0.067 | 0.863", "0.50 | 2.09 | 0.278 | 0.405", "0.75 | 3.14 | 0.637 | 0.105", "1.00 | 4.19 | (1.041) | 0.000", "1.29 | 5.41 | (1.253) | 0.146", "1.59 | 6.66 | – | 0.593", "1.91 | 8.02 | – | 1.376", "2.28 | 9.57 | – | 2.549"]}, "host_crystal": {"primitive_cell_Å": ["0.0000 0.0000 3.2007", "4.7596 0.0000 0.0000", "0.0000 4.7596 0.0000"], "supercell_matrix": [[-2, 2, -1], [2, -1, -2], [-2, -2, 1]], "nearest_image_Å": 12.4, "means_over_directions_in_r²SCAN": {"optical_permittivity": 4.12, "static_permittivity": 11.2, "mean_longitudinal_optical_phonon_meV": 79}, "masses_of_one_band_and_valley_in_HSE06": {"electron": {"density_of_states": 0.23, "harmonic_mean": 0.23}, "hole": {"density_of_states": 1.4, "harmonic_mean": 1.4}}}, "notes_on_the_results": {"notes_with_values_in_HSE06_unless_they_name_another_method": ["In HSE06 and DD-r²SCAN the carrier changes its orbital on the defect between the minima. The curves keep to one orbital, so barriers beyond that change are less sure.", "In r²SCAN the level lies outside the gap, so one of the two charges would give up its carrier to a band."]}, "run_times": ["HSE06 relaxation and search for lower electronic states in our DFT code, 3 runs (121 atoms): 17 to 23 s each on one H100.", "HSE06 in our DFT code: both charges' relaxations, the points of both curves, and the searches for lower electronic states (121 atoms): 141 s on one H100.", "HSE06 relaxation of the perfect supercell, and band edges in the primitive cell, in our DFT code (120 atoms): 16 s on one H200.", "HSE06 electron–phonon couplings with the band edges in our DFT code (121 atoms): 101 s on one H100.", "DD-r²SCAN in our DFT code: both charges' relaxations, the points of both curves, and the searches for lower electronic states (121 atoms): 185 s on one H100.", "DD-r²SCAN relaxation of the perfect supercell, and band edges in the primitive cell, in our DFT code (120 atoms): 12 s on one H200.", "HISS in our DFT code: both charges' relaxations, the points of both curves, and the searches for lower electronic states (121 atoms): 242 s on one H100.", "HISS relaxation of the perfect supercell, and band edges in the primitive cell, in our DFT code (120 atoms): 22 s on one H200.", "r²SCAN in our DFT code: both charges' relaxations, the points of both curves, and the searches for lower electronic states (121 atoms): 561 s on 32 vCPUs (AMD EPYC 9755).", "r²SCAN relaxation of the perfect supercell, and band edges in the primitive cell, in our DFT code (120 atoms): 14 s on 32 vCPUs (Intel Xeon)."]}